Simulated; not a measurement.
{"fragment": "Ni(cyclo[CCHCHCHCH])(NO)", "formula": "NiC5H4NO", "face": "δ-Ni₂Si(100)", "about": "Part of a network of reactions for the thermal atomic layer deposition of Ni2Si on itself. The slab was cut from the crystal at rev-vdW-DF2's lattice (a = 5.016, b = 3.715, c = 7.040 Å), and is 6.9 Å thick, with its lowest 44% of atoms held and Ni outermost. In rev-vdW-DF2 it had the lowest surface energy, by only 1 to 3%, of 57 endings of 9 low-index faces that aren't polar, each in its smallest cell, at chemical potentials midway between those of the film's equilibria with its two neighbouring solids. In rev-vdW-DF2's tests of this slab with Cl, CO and an adatom, a finer k-mesh than the energies' moved an energy of adsorption by up to 0.007 eV (0.5%), a wider cell (where the site was the same) by 0.009 eV (0.7%), and more held layers by 0.07 eV (5.0%), where the percentages are of those energies' mean size. The film is taken to be this form of the crystal, though it may grow in another, or be amorphous.", "method": "Plane-wave PAW DFT. rev-vdW-DF2 made the structures and vibrations, from starts that learned potentials proposed, and r²SCAN+rVV10, optB88-vdW and RPBE are single points on those structures. optB88-vdW is close kin to rev-vdW-DF2, so their agreement shows little, and RPBE has no dispersion, so it binds large fragments too weakly. A star marks what is adsorbed. Each fragment is alone in its cell on a clean face, where a film that grows is crowded and rough. Energies are electronic, with no zero-point energy unless they say so. The slab is Ni48Si24, with its lowest 32 atoms held, in a cell of 1.05 nm² by 25 Å, with a dipole correction. Its k-mesh is 2×2 shifted for structures and 3×3 for energies, which are extrapolated from a Gaussian smearing of 0.2 eV. Each energy had a search for lower electronic states. rev-vdW-DF2's also tested for a magnet, and the other methods have spin only where it found one. Free molecules and solids were relaxed in rev-vdW-DF2 too, in cells and meshes of their own, and each method has one cutoff for them and the slab. Atoms count as bonded within 1.22 times the sum of their covalent radii plus 0.1 Å, and hollows of different stacking aren't told apart. Wavenumbers are with the slab held still, so by the reduced mass the stretch of a bond to one of its atoms is too low, by up to about half where that atom is much the lighter.", "search": "The learned potential PET-MAD relaxed 112 starts, which were made by docking it at random sites. It then tried 96 changes to the lowest. Another learned potential relaxed 144 more starts. DFT relaxed 5 of the proposed structures.", "known_errors": ["Against 9 binding energies of H, O and small molecules on Ru, Rh and Ir, derived from measurements, the mean absolute error was 0.33 eV (29% of the mean size) in rev-vdW-DF2, 0.49 (43%) in r²SCAN+rVV10, 0.33 (29%) in optB88-vdW and 0.29 (25%) in RPBE. In rev-vdW-DF2, all of them were too strong. RPBE's error is mostly that of NH₃ and two alkanes, which it binds too weakly or not at all. In rev-vdW-DF2, 7 differences between them of over 0.2 eV (0.61 on average) were 25% off, and 100% had the right sign. So rev-vdW-DF2 missed our pass mark (0.2 eV and 25%, with differences under 50% off and 85% right in sign). Trends between faces are barely tested. No measured case had a halogen, a precursor or a large ligand, or was on Mo or a compound.", "In all 26 whole reactions that were checked against tabulated enthalpies (of metal halides, carbonyls and RuO₄), all four methods put the way from the gaseous precursor to the film too far uphill, by a mean 1.6 to 1.9 eV a molecule (47% to 57% of the mean size). Their spread doesn't show this error, and how it's shared among the steps is unknown.", "A random 75 early fragments were searched again, about three times as hard and from another seed. In rev-vdW-DF2 that found a state over 0.1 eV lower (3% of a mean formation energy) in 6 of them, by at most 0.8 eV. The larger ones among them had had about 50 to 65 starts on PET-MAD, where later ones have 112."], "first_starts_that_became_something_else_on_PET-MAD": {"Ni(cyclo[C(NO)CHCHCHCH])*": 2, "Ni(cyclo[CH(C)CHCHCHN(O)])*": 1, "Ni(cyclo[CCHCHCHCH])N* + O*": 1, "Ni(cyclo[CCHCHCHCH])* + NO*": 1}, "formation_energy_eV": {"reaction": "Ni(solid) + 5 CH4(g) + NH3(g) + H2O(g) → Ni(cyclo[CCHCHCHCH])(NO)* + 10.5 H2(g)", "rev-vdW-DF2": 7.36, "r²SCAN+rVV10": 8.36, "optB88-vdW": 7.38, "RPBE": 9.29, "range": "1.93 eV, 24% of their mean size (1.00 eV without RPBE)", "signs": "agree"}, "in_rev-vdW-DF2": {"bonded": "Ni to 3 Ni and 1 Si; C to 1 Ni (×5); N to 1 Ni", "bonds_to_the_slab_Å": {"Ni1–Si(s)": [2.26], "Ni1–Ni(s)": [2.44, 2.46, 2.69], "C2–Ni(s)": [2.15], "C3–Ni(s)": [2.12], "C5–Ni(s)": [2.1], "C7–Ni(s)": [2.22], "C9–Ni(s)": [2.19], "N11–Ni(s)": [1.82]}, "own_bonds_Å": {"Ni1–C2": 1.94, "C2–C3": 1.46, "C3–C5": 1.45, "C5–C7": 1.44, "C2–C9": 1.46, "C7–C9": 1.46, "Ni1–N11": 1.78, "N11–O12": 1.2}, "bader_charge_e": -0.73, "bader_charges_e": {"Ni1": 0.28, "C2": -0.3, "C3": -0.12, "C5": -0.14, "C7": -0.14, "C9": -0.12, "N11": -0.06, "O12": -0.38}, "work_function_eV": {"clean": 4.95, "with_it": 4.83}, "d_band_centre_of_the_bonded_atoms_when_clean_eV": -1.45, "largest_move_of_a_slab_atom_Å": 0.57, "wavenumbers_cm-1": "46 75 79 127 166 185 217 220 259 279 302 359 409 485 564 567 641 659 733 760 806 819 948 961 1004 1015 1101 1228 1246 1286 1341 1601 3009 3031 3083 3088", "poses_and_their_eV_above_it_on_the_structures_mesh": [["Ni to 3 Ni and 1 Si; C to 2 Ni and 1 Si; C to 1 Ni (×2); N to 1 Ni", -0.01], ["Ni to 3 Ni and 1 Si; C to 1 Ni (×5); N to 1 Ni", 0.0], ["Ni to 4 Ni and 2 Si; C to 2 Ni and 1 Si; C to 2 Ni; H to 1 Ni; C to 1 Ni (×2); N to 1 Ni; O to 1 Ni", 0.04], ["Ni to 2 Ni; C to 1 Ni and 1 Si; N to 1 Ni", 0.05], ["Ni to 2 Ni; C to 1 Ni and 1 Si; N to 1 Ni; O to 1 Ni", 0.12]], "structure_Å": "Ni1 0.00 0.00 1.19; C2 1.46 -1.18 1.67; C3 1.38 -2.63 1.80; H4 0.50 -3.16 2.19; C5 2.71 -3.21 1.83; H6 2.94 -4.13 2.37; C7 3.66 -2.14 1.67; H8 4.66 -2.17 2.11; C9 2.89 -0.89 1.57; H10 3.35 0.07 1.80; N11 -1.62 0.30 1.87; O12 -2.16 0.31 2.93; Si(s) -0.01 0.30 -1.06; Ni(s) 2.20 -0.13 -0.36; Ni(s) 0.51 -2.05 -0.04; Ni(s) -2.16 0.60 0.15; Ni(s) 3.01 -4.29 0.06; Ni(s) 4.73 -2.50 -0.24"}, "notes_on_the_results": {"doubts": ["It has a ring that lies on the slab, and holds its Ni by only one carbon, so it's well on the way to splitting."]}, "run_times": ["a search for a fragment's poses with the learned potential PET-MAD (84 atoms): 1,153 s on 16 vCPUs (AMD EPYC).", "relaxations with a learned potential, and not DFT (84 atoms): 34 s on one shared H100.", "rev-vdW-DF2 relaxation of a slab, 6 runs (72 to 84 atoms): 23 to 178 s each on 16 vCPUs (AMD EPYC).", "rev-vdW-DF2 single point on a slab, with a search for lower electronic states, 4 runs (72 to 84 atoms): 17 to 568 s each on 16 vCPUs (AMD EPYC, Intel Xeon).", "r²SCAN+rVV10 single point on a slab, with a search for lower electronic states, 2 runs (72 to 84 atoms): 100 to 464 s each on 16 vCPUs (AMD EPYC, Intel Xeon).", "optB88-vdW single point on a slab, with a search for lower electronic states, 2 runs (72 to 84 atoms): 37 to 46 s each on 16 vCPUs (AMD EPYC).", "RPBE single point on a slab, with a search for lower electronic states, 2 runs (72 to 84 atoms): 30 to 137 s each on 16 vCPUs (AMD EPYC, Intel Xeon).", "rev-vdW-DF2 force constants of an adsorbate by finite differences in the DFT code, 2 runs (84 atoms): 513 to 1,289 s each on 16 vCPUs (AMD EPYC, Intel Xeon)."]}